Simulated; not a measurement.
{"formula": "UPb", "space_group": "I4_1/amd", "property": "surface energy and work function", "of": {"face": "(1 0 1)", "termination": "Pb, with U at 1.06 Å beneath it as cut"}, "method": {"name": "r²SCAN on a slab", "program": "dft", "known_error": "In our r²SCAN tests on four faces of Fe and Ni, work functions were 0.25 to 1.0 eV too low, and Fe's mean surface energy matched measurement; other magnets' are untested."}, "notes": ["The slab was started in the crystal's magnetic order, and no other was tried at the face.", "Its f electrons can settle in other orbitals than the crystal's, which isn't checked directly. In our tests that moved a metal's surface energy by about 0.1 J/m², and made an oxide's far too high.", "The surface stress is rough: in our test on one face of a metal, it went from 0.8 to 1.9 N/m with the mesh and the thickness.", "The moments are sizes, for each element's outermost atoms, however deep those lie. Each is within a sphere whose radius is about 0.4 of its atom's shortest bond, so a change in that bond at the face changes the value by that alone.", "The cut breaks 21.7 U–Pb (3.26 to 3.59 Å), 10.9 Pb–Pb (3.59 Å) and 3.6 U–U (3.59 Å) bonds per nm², for the two new faces together.", "The slab is bare and stoichiometric. A learned potential (PET-OMat) chose its cut and starting positions, from which r²SCAN relaxed it, with its middle held. A reconstruction may have been missed, and no other thickness was tried.", "The values leave out spin–orbit coupling.", "The remaining notes are on the crystal's structure and ground state.", "A real form can lie above another if it is made at high pressure or temperature. DFT can also misrank two forms, as r²SCAN puts rutile above anatase, and hcp Co above bcc.", "A partly filled 5f shell has several states in r²SCAN, and a calculation can end in one that is up to 0.1 eV per atom above the lowest, with another gap and another ranking of the magnetic orders. In our tests, r²SCAN's volumes for metals with moments on uranium ran from 4% too small to 7% too large.", "DFT can miss strong correlation in the 5f bands of uranium, so the real states at the Fermi level may be quite different.", "r²SCAN can give a metal moments that are too large, or that the real one lacks, and can choose the wrong order."], "caution": "Some of these results are doubtful; see the notes after them.", "structure": {"origin_choice": 2, "cell": {"a": 4.617, "c": 11.023}, "sites": [["U", "4a", 0, 0.75, 0.125], ["Pb", "4b", 0, 0.25, 0.375]], "relaxed_in": "r²SCAN", "starting_structure": "a measured one from the Crystallography Open Database", "slab": {"atoms": 32, "thickness_A": 17.0, "surface_cell": {"a": 6.41, "b": 9.15, "gamma": 109.7}}}, "values": {"surface_energy_J_per_m2": 0.92, "work_function_eV": 3.89, "tensile_surface_stress_averaged_over_directions_N_per_m": 0.9, "outer_atoms_move_out_from_slab_middle_A": {"Pb": -0.23}, "moment_within_spheres_of_topmost_atoms_μB": {"U": 2.9}, "their_moment_within_spheres_in_the_crystal_μB": {"U": 2.79}}, "ground_state": {"method": "r²SCAN", "program": "dft", "energy_above_hull_meV_per_atom": 87, "magnetic_order": "antiferromagnetic"}, "notes_on_the_results": {"notes": ["Those differ slightly, which adds to the error of any difference between the runs, and can by itself fail a check.", "Another cut of this face gives 1.22 J/m².", "The remaining notes are on the crystal's structure and ground state.", "Its volume ends 7% larger than in the measured structure from which it began, which is beyond the usual error.", "The crystal lies 87 meV per atom above another structure of this formula, one built by analogy in space group P4/mmm.", "The ground state's moments on uranium are the spins alone, without the orbital moments that spin–orbit coupling brings. The real moments on uranium, and their order, may be quite different, and in many such metals they vanish.", "Relaxing the crystal in its magnetic order failed or led to another order, so its structure is not its own minimum."]}, "run_times": {"this_property": ["The learned potential PET-OMat, first guess at the structure, which DFT may not use (8 atoms): 9 s on 4 vCPUs (AMD EPYC).", "The learned potential PET-OMat, screening and relaxations of candidate slabs, 3 runs (at most 96 atoms): from 60 s (1 face) to 2.4 min (12 faces) on 16 vCPUs (AMD EPYC), summing to 4.5 min.", "r²SCAN relaxation in a fixed cell, 3 runs (spin-polarised, cell with vacuum): from 4.2 min (16 atoms, 64 k-points, 10 steps) to 37 min (32 atoms, 24 k-points, 20 steps) on 16 vCPUs (AMD EPYC), summing to 52 min.", "r²SCAN single point, 7 runs (spin-polarised): from 46 s (8 atoms, 864 k-points) to 20 min (32 atoms, 54 k-points, cell with vacuum) on 16 vCPUs (AMD EPYC), summing to 41 min.", "r²SCAN relaxation in a fixed cell (16 atoms, 32 k-points, spin-polarised, cell with vacuum, 9 steps): 34 min on 16 vCPUs (AMD EPYC).", "r²SCAN single point (16 atoms, 72 k-points, spin-polarised, cell with vacuum): 13 min on 32 vCPUs (AMD EPYC).", "Together these used 42 vCPU-hours.", "These runs were for 4 cuts of its faces together."]}}